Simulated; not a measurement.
{"formula": "NbNiP", "space_group": "Pnma", "property": "Seebeck coefficient against doping and temperature", "of": {"carriers": "electrons"}, "method": {"name": "Boltzmann equation at a constant relaxation time, on r²SCAN's bands with spin–orbit coupling", "program": "The DFT code and BoltzTraP2 26.3.1", "known_error": "In our tests on six undoped semimetals at 300 K, it had the wrong sign in four, and missed the measured coefficients by 9 to 177 μV/K. In later tests with the DFT code on ScAs and WSi₂, whose bands overlap by over 1 eV, it had the right signs, and missed their small coefficients by up to 7 μV/K. Our only test on a doped crystal whose bands overlap by over 0.1 eV in r²SCAN was Cu₃SbSe₄, which is really a semiconductor, and there it missed measured coefficients by up to 340 μV/K."}, "notes": ["BoltzTraP2 interpolated the bands from 827 k-points that symmetry leaves distinct, and misses further points near the edges by about 12 meV.", "Each mass is that of one parabolic band with as many electrons and the same conductivity or Seebeck coefficient. Those are of the electrons alone, and count the undoped crystal's own among them.", "The values without an axis are for grains of all orientations side by side.", "While one sign of carrier conducts, the coefficient depends on how the relaxation time changes with energy, and not on its length. The second set of values has scattering in proportion to the density of states, which in doped crystals missed measurements by more, nearly always falling short, and sometimes had the wrong sign. Among undoped semimetals it had the measured sign in CoSi, NbP, NbAs, TaAs and ScAs, but on r²SCAN's bands not in Fe₂VAl.", "Doping only moves the Fermi level in the static crystal's bands, which is crude at 10²¹ per cm³. Phonon drag and polarons are left out, and whether the crystal can be so doped or so heated isn't calculated."], "caution": "Some of these results are doubtful; see the notes after them.", "structure": {"cell": {"a": 6.115, "b": 3.577, "c": 7.057}, "sites": [["Nb", "4c", 0.0209, 0.25, 0.1667], ["Ni", "4c", 0.1508, 0.25, 0.5684], ["P", "4c", 0.2842, 0.25, 0.8791]], "relaxed_in": "r²SCAN", "starting_structure": "a calculated one from the Materials Project"}, "values": {"seebeck_coefficient_microvolt_per_K": null}, "ground_state": {"method": "r²SCAN", "program": "dft", "energy_above_hull_meV_per_atom": 0, "magnetic_order": "none"}, "notes_on_the_results": {"notes": ["The interpolation misses further points near the edges by about 12 meV, which is more than our check allows. So the figures are only a guide, and aren't counted as this crystal's values.", "The undoped crystal's own electrons and holes change the coefficient by 10 μV/K or more up to 10²¹ per cm³ at 300 K, up to 10²¹ at 600 K and up to 10²¹ at 900 K, and the second set's often at heavier doping and lower temperature too. Those values, of which some even have their sign reversed, hang on the overlap, and on giving electrons and holes the same relaxation time. r²SCAN can close a real gap.", "The bands have an overlap of 0.35 eV, against an overlap of 0.39 eV without spin–orbit coupling. A narrow gap or an overlap can change much with the method, and these results with it.", "Within 0.3 eV of their bottom, the conduction bands have minima at a point near k = (0.5, 0.17, 0.47) (2 valleys, shared by 2 bands), at a point near k = (0, 0.24, 0) (2 valleys, 0.12 eV higher), at a point near k = (0.3, 0, 0.08) (4 valleys, 0.16 eV higher), at a point near k = (0, 0.37, 0.22) (4 valleys, 0.22 eV higher) and further off at other points. Here k is in the reciprocal axes of the conventional cell. Valleys with a barrier of under 15 meV between them count as one.", "If the real crystal has a gap, even HSE06 may leave it too narrow or closed, since the structure was relaxed without one, which can move the bonds that set it.", "The undoped values hang on the overlap, and the coefficient above all on the assumption that electrons and holes have the same relaxation time. At 300 and 600 K the two sets disagree even in its sign, so the bands alone don't settle it.", "The highest power factor is sought among the dopings of 10¹⁷ to 10²¹ per cm³ that give the coefficient the carriers' own sign, and leave the Fermi level within 0.5 eV of the overlap. At 300, 600 and 900 K it is still rising at one of those limits. At 300, 600 and 900 K its coefficient is under 100 μV/K in size, so the carriers' own conduction of heat would leave a poor thermoelectric."]}, "run_times": {"this_property": ["r²SCAN+SOC single point with band energies, 7 runs (12 atoms, 320 k-points): from 26 s (bands at 60 k-points) to 45 s (bands at 130 k-points) on 16 vCPUs (AMD EPYC), summing to 4.6 min.", "BoltzTraP2, band interpolation and Boltzmann transport (12 atoms, 14 bands, 827 irreducible k-points): 30 s on 4 vCPUs (Intel Xeon).", "BoltzTraP2, band interpolation and search for valleys (12 atoms, 14 bands, 827 irreducible k-points): 26 s on 4 vCPUs (Intel Xeon).", "Together these used 77 vCPU-minutes."]}}